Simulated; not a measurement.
{"formula": "NbMnP", "space_group": "Pnma", "property": "plasma frequency and Fermi velocity", "method": {"name": "r²SCAN", "program": "The DFT code and BoltzTraP2 26.3.1", "known_error": "In our tests on 28 metals, its plasma frequencies missed the measured ones by 13% in the median and were mostly too high, most of all in the magnets Fe and FeSn, at 1.7 and 2.6 times the measured."}, "notes": ["BoltzTraP2 interpolated the bands from 2534 irreducible k-points. The sums over the Fermi surface are at 300 K, without spin–orbit coupling. The plasma frequency is Drude's, unscreened. All electrons are taken to have one mean free path λ, which isn't calculated. Correlations that make electrons heavier are left out.", "These are the figures of the magnetic order that is given, and can change much with that order.", "The remaining notes are on the crystal's structure and ground state.", "r²SCAN can give a metal moments that are too large, or that the real one lacks, and can choose the wrong order."], "values": {"plasma_frequency_eV": 3.0, "rms_fermi_velocity_1e5_m_per_s": 3.03, "resistivity_times_mean_free_path_1e-16_ohm_m2": 17.9, "lowest_plasma_frequency_eV": 2.81, "highest_plasma_frequency_eV": 3.22, "resistivity_times_mean_free_path_along_best_axis_1e-16_ohm_m2": 15.3, "resistivity_times_mean_free_path_along_worst_axis_1e-16_ohm_m2": 20.4}, "structure": {"cell": {"a": 6.22, "b": 3.504, "c": 7.421}, "sites": [["Nb", "4c", 0.0331, 0.25, 0.1669], ["Mn", "4c", 0.1393, 0.25, 0.5612], ["P", "4c", 0.2671, 0.25, 0.8679]], "relaxed_in": "r²SCAN", "starting_structure": "a calculated one from the Materials Project"}, "ground_state": {"method": "r²SCAN", "program": "dft", "energy_above_hull_meV_per_atom": 0, "magnetic_order": "antiferromagnetic"}, "notes_on_the_results": {"notes": ["The plasma frequency is 3.22 eV along c, 2.94 along b and 2.81 along a, with a root mean square of 3.00.", "The resistivity times λ is 15.3 × 10⁻¹⁶ Ω m² along c, 18.9 along b and 20.4 along a, with a harmonic mean of 17.9."]}, "run_times": {"this_property": ["r²SCAN single point with band energies, 11 runs (12 atoms, 540 k-points, spin-polarised): from 38 s to 2.4 min (both of those: bands at 320 k-points) on 16 vCPUs, summing to 15 min.", "BoltzTraP2, band interpolation and Boltzmann transport, 4 runs (12 atoms, 12 bands): from 4 s (140 irreducible k-points) to 30 s (2,534 irreducible k-points) on 4 vCPUs (Intel Xeon), summing to 45 s.", "Together these used 4.1 vCPU-hours."]}}